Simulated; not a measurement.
{"material": "amorphous SiO₂/largely crystalline HfO₂ with an oxide layer of 50% In and 50% Zr", "family": "dipole layers between amorphous silica and largely crystalline hafnia", "design": {"dopant": "Zr", "codopant": "In", "share": 50}, "added_cations_1e14_per_cm2": {"In": 3.63, "Zr": 3.63}, "method": "Learned potentials made this structure. NEP89 quenched the two films, and PET-MAD relaxed them, and then, with every mass set to 25 u, melted the middle of the stack at 5000 K, held it at 3200 K for 4.5 ps, cooled it to 1400 K in 9 ps and then to 100 K, and relaxed it. r²SCAN at 500 eV (PAW, Γ point, dipole correction) then relaxed it for up to 12 steps, towards 0.12 eV/Å. Atoms tagged 0 stayed where the potentials put them, and those tagged 2 moved as one body. The undoped stacks' and crystalline oxides' values were calculated beforehand in the DFT code, with the same PAW files. A threshold shift is the vacuum step of a blank, which is the same stack with a layer of HfO₂, less this stack's.", "check_against_measurements": "This method missed its check: for six elements, differences between mean shifts were 0.32 V off, where 0.25 was allowed and predicting no change gives 0.44. That supports a large change's direction, and not its size. The other quantities are unchecked. No measured shift was compared for In. No measured shift was compared for Zr.", "limits": "There is no silicon channel, gate metal or fixed charge, and the layer was put at the interface by hand. The potentials have no explicit long-range electrostatics. PET-MAD's energies favour large dipoles more than r²SCAN's do, so it probably exaggerates differences between layers. The slab's free faces can set its gap. The melt's height is fixed by an assumed volume for each oxide, which the added thickness mostly repeats.", "note": "This is one small glass. Its step scatters from glass to glass by 0.6 to 1.2 V, depending on the layer, so only the mean of many is a prediction. A state's shares are as the DFT code divides it among the atoms, and another division would give other shares.", "zero_of_the_shifts": "The blank only adds HfO₂ to HfO₂, which should shift nothing, yet its vacuum step lies 0.26 ± 0.05 V from that of the stack with no layer, for an unknown cause. So the zero of these shifts is unsure by about that much, and those from the blank were mostly more negative than the measured ones. This layer's mean shift is negative from the blank and positive from the stack with no layer, so the calculation doesn't show which way it moves a threshold.", "threshold_shift_of_all_cells_V": {"mean": -0.121, "standard_error": 0.066, "cells": 128, "mean_from_the_stack_with_no_layer": 0.144}, "r2SCAN": {"vacuum_step_hafnia_less_silica_eV": -0.72, "slab_gap_eV": 3.23, "highest_filled_state_shares": {"O": 0.95, "Si": 0.0, "Hf": 0.05, "In": 0.0, "Zr": 0.0}, "lowest_empty_state_shares": {"O": 0.53, "Si": 0.02, "Hf": 0.04, "In": 0.34, "Zr": 0.07}, "threshold_shift_V": -1.135, "largest_force_left_eV_per_angstrom": 0.106, "dopants": {"In": {"effective_coordination_number": 5.44, "oxygen_bond_angstrom": 2.181, "share_of_its_oxygens_on_Si": 0.25, "share_of_its_oxygens_on_Hf": 0.5}, "Zr": {"effective_coordination_number": 5.21, "oxygen_bond_angstrom": 2.093, "share_of_its_oxygens_on_Si": 0.17, "share_of_its_oxygens_on_Hf": 0.67}}, "Si_O_Si_bridges": 45, "oxygens_on_one_Si": 6, "O_O_bonds": 0}, "structure_from_the_learned_potentials": {"cell_angstrom": [10.5, 10.5, 29.0], "elements": "O O O O O O O O O O Si O O Si O Si O Si Si Si O O Si O Si Si O O O O O O O O O Si Si Si Si O O O O Si Si Si Si O O O O O O Si O Si Si Si O Si Si O O O Si O O O O O O O Hf O O Hf O O O Hf Hf O Hf O Hf Hf Hf Hf O Hf O O Hf O O O Hf Hf Hf O O O O O O O O O O O O Hf Hf O Hf Hf O O O Hf O O Hf O O O O O Hf O O O O O O Hf O O Hf O O O O Hf O In O O O O In Zr O O O O Zr O In O O Zr O O In Zr", "tags": "0000001010011001100101110011100000010111111100110101001010111010101111111112112222111122112121221122222111122212112212111111212121221221221122221111111111111111111111", "positions_angstrom": [[5.554, 1.892, 6.19], [6.562, 4.452, 5.682], [10.26, 9.547, 7.628], [0.335, 1.472, 8.746], [4.855, 10.169, 7.555], [3.696, 0.195, 5.214], [10.473, 2.896, 13.551], [0.95, 10.071, 5.301], [1.536, 8.894, 12.578], [6.982, 8.707, 7.656], [5.445, 3.518, 6.484], [3.906, 8.426, 13.527], [4.332, 0.912, 11.498], [2.313, 3.588, 6.118], [0.058, 5.784, 7.893], [3.581, 7.267, 9.674], [2.824, 5.091, 12.621], [0.138, 5.9, 6.279], [1.889, 1.726, 8.35], [4.834, 8.382, 12.211], [4.656, 7.613, 8.46], [2.01, 7.173, 9.184], [2.353, 8.628, 13.952], [7.839, 3.397, 9.461], [2.177, 0.62, 5.674], [10.296, 10.442, 8.956], [10.352, 5.665, 13.11], [1.647, 1.822, 11.834], [9.454, 2.306, 11.199], [8.821, 9.131, 5.597], [3.919, 3.954, 6.026], [5.776, 3.847, 8.074], [0.394, 7.495, 5.929], [2.238, 0.575, 7.282], [6.264, 9.827, 5.414], [5.77, 0.239, 11.092], [7.304, 8.705, 6.042], [3.093, 1.836, 11.057], [0.802, 6.034, 9.354], [9.595, 8.176, 12.192], [8.742, 0.566, 9.334], [6.542, 5.726, 10.056], [3.846, 8.321, 10.894], [2.934, 4.767, 11.032], [7.601, 5.665, 6.124], [6.919, 4.729, 8.878], [8.24, 1.929, 10.149], [5.86, 9.646, 12.295], [7.612, 5.646, 7.747], [3.915, 5.816, 10.293], [9.173, 5.46, 5.678], [8.599, 6.258, 15.34], [2.057, 3.175, 7.665], [10.387, 9.056, 6.085], [0.334, 9.68, 10.296], [5.102, 0.3, 6.07], [6.552, 5.806, 11.67], [5.566, 8.991, 8.42], [1.55, 4.787, 10.134], [0.143, 9.382, 11.913], [0.056, 1.846, 12.291], [7.103, 7.134, 5.587], [5.779, 7.09, 12.245], [1.957, 2.213, 5.252], [9.61, 6.547, 11.969], [1.336, 4.87, 5.768], [5.836, 9.754, 9.804], [8.098, 5.963, 12.118], [3.634, 3.334, 10.933], [10.142, 6.43, 10.421], [2.837, 1.349, 9.555], [6.908, 1.381, 10.968], [4.368, 3.818, 17.603], [10.223, 0.277, 12.674], [8.199, 7.136, 20.126], [1.349, 7.198, 22.254], [8.441, 4.73, 19.516], [8.298, 1.884, 20.09], [8.348, 5.832, 23.73], [10.099, 4.533, 23.358], [4.851, 1.949, 22.257], [4.851, 5.829, 23.726], [10.066, 6.012, 19.614], [5.257, 5.503, 15.152], [1.18, 3.446, 17.242], [8.043, 8.345, 18.392], [6.597, 9.782, 23.356], [6.602, 4.536, 23.357], [10.346, 8.727, 15.466], [6.716, 0.528, 19.69], [6.597, 8.309, 21.964], [9.005, 0.886, 15.545], [1.348, 1.947, 22.258], [1.283, 7.051, 20.138], [1.348, 8.638, 23.779], [8.347, 0.58, 23.733], [5.417, 9.627, 16.942], [10.091, 0.811, 19.466], [10.097, 9.783, 23.357], [3.1, 3.059, 21.972], [10.099, 3.059, 21.97], [8.346, 8.639, 23.776], [4.852, 3.389, 23.783], [6.106, 9.346, 18.852], [3.158, 9.228, 19.197], [4.863, 6.944, 20.141], [1.574, 1.74, 16.014], [4.845, 0.58, 23.728], [10.099, 8.309, 21.967], [3.099, 8.31, 21.966], [10.013, 2.39, 18.136], [8.348, 7.197, 22.251], [2.996, 7.275, 19.146], [3.898, 0.486, 17.379], [4.848, 7.198, 22.252], [3.1, 4.533, 23.359], [8.545, 9.92, 19.54], [1.35, 5.828, 23.727], [9.706, 7.238, 17.961], [6.465, 5.782, 19.636], [1.39, 1.4, 20.1], [6.062, 3.95, 18.782], [0.258, 0.095, 15.975], [1.905, 7.157, 17.344], [8.35, 3.39, 23.783], [7.353, 8.907, 16.564], [10.096, 5.78, 21.771], [6.968, 1.376, 17.81], [8.349, 1.946, 22.258], [4.894, 1.432, 20.047], [1.348, 3.387, 23.786], [3.091, 0.531, 21.772], [7.141, 3.032, 14.14], [3.099, 5.782, 21.772], [10.094, 0.531, 21.773], [3.153, 0.7, 19.363], [4.848, 8.637, 23.78], [6.596, 0.531, 21.772], [8.074, 3.164, 18.379], [0.297, 4.688, 15.682], [1.346, 0.579, 23.731], [6.6, 5.781, 21.769], [6.602, 3.06, 21.969], [3.097, 9.784, 23.357], [2.862, 2.772, 18.316], [1.442, 4.43, 13.918], [5.882, 4.515, 12.313], [0.652, 4.819, 18.537], [2.286, 9.986, 14.903], [3.691, 2.488, 13.872], [3.422, 6.397, 16.019], [3.537, 1.236, 15.404], [2.806, 4.304, 16.074], [5.557, 0.348, 15.321], [4.791, 7.95, 16.242], [5.13, 2.789, 16.038], [7.209, 1.664, 15.69], [6.861, 6.688, 17.942], [8.906, 4.331, 14.55], [1.936, 7.206, 14.689], [0.288, 10.296, 17.906], [0.147, 6.961, 16.141], [4.031, 5.724, 18.041], [8.08, 3.484, 16.445], [6.713, 6.884, 15.846], [5.221, 3.809, 14.033]]}, "structure_after_r2SCAN": {"cell_angstrom": [10.5, 10.5, 29.0], "elements": "O O O O O O O O O O Si O O Si O Si O Si Si Si O O Si O Si Si O O O O O O O O O Si Si Si Si O O O O Si Si Si Si O O O O O O Si O Si Si Si O Si Si O O O Si O O O O O O O Hf O O Hf O O O Hf Hf O Hf O Hf Hf Hf Hf O Hf O O Hf O O O Hf Hf Hf O O O O O O O O O O O O Hf Hf O Hf Hf O O O Hf O O Hf O O O O O Hf O O O O O O Hf O O Hf O O O O Hf O In O O O O In Zr O O O O Zr O In O O Zr O O In Zr", "tags": "0000001010011001100101110011100000010111111100110101001010111010101111111112112222111122112121221122222111122212112212111111212121221221221122221111111111111111111111", "positions_angstrom": [[5.554, 1.892, 6.19], [6.562, 4.452, 5.682], [10.26, 9.547, 7.628], [0.335, 1.472, 8.746], [4.855, 10.169, 7.555], [3.696, 0.195, 5.214], [10.483, 2.852, 13.484], [0.95, 10.071, 5.301], [1.559, 8.865, 12.44], [6.982, 8.707, 7.656], [5.445, 3.518, 6.484], [3.934, 8.441, 13.459], [4.334, 0.906, 11.506], [2.313, 3.588, 6.118], [0.058, 5.784, 7.893], [3.587, 7.252, 9.658], [2.84, 5.137, 12.569], [0.138, 5.9, 6.279], [1.889, 1.726, 8.35], [4.894, 8.38, 12.174], [4.656, 7.613, 8.46], [2.013, 7.18, 9.184], [2.369, 8.651, 13.823], [7.841, 3.407, 9.452], [2.177, 0.62, 5.674], [10.296, 10.442, 8.956], [10.434, 5.614, 13.066], [1.63, 1.764, 11.762], [9.45, 2.272, 11.163], [8.821, 9.131, 5.597], [3.919, 3.954, 6.026], [5.776, 3.847, 8.074], [0.394, 7.495, 5.929], [2.238, 0.575, 7.282], [6.264, 9.827, 5.414], [5.777, 0.251, 11.074], [7.304, 8.705, 6.042], [3.092, 1.821, 11.035], [0.812, 6.032, 9.345], [9.588, 8.127, 12.189], [8.733, 0.572, 9.296], [6.593, 5.782, 10.023], [3.897, 8.292, 10.875], [2.947, 4.772, 10.997], [7.601, 5.665, 6.124], [6.919, 4.729, 8.878], [8.233, 1.928, 10.115], [5.906, 9.654, 12.263], [7.612, 5.646, 7.747], [3.938, 5.789, 10.228], [9.173, 5.46, 5.678], [8.637, 6.305, 15.144], [2.057, 3.175, 7.665], [10.387, 9.056, 6.085], [0.292, 9.648, 10.274], [5.102, 0.3, 6.07], [6.592, 5.809, 11.634], [5.566, 8.991, 8.42], [1.564, 4.779, 10.099], [0.124, 9.336, 11.88], [0.054, 1.801, 12.24], [7.103, 7.134, 5.587], [5.884, 7.121, 12.245], [1.957, 2.213, 5.252], [9.647, 6.496, 11.961], [1.336, 4.87, 5.768], [5.847, 9.762, 9.793], [8.142, 5.858, 12.119], [3.617, 3.322, 10.916], [10.15, 6.42, 10.404], [2.868, 1.337, 9.527], [6.903, 1.396, 10.94], [4.377, 3.858, 17.419], [10.229, 0.234, 12.65], [8.173, 7.213, 19.869], [1.324, 7.267, 22.0], [8.442, 4.813, 19.223], [8.27, 1.945, 19.838], [8.324, 5.902, 23.476], [10.074, 4.602, 23.104], [4.826, 2.018, 22.003], [4.826, 5.899, 23.472], [10.072, 6.076, 19.379], [5.274, 5.556, 14.996], [1.146, 3.477, 17.121], [8.082, 8.416, 18.14], [6.572, 9.851, 23.102], [6.577, 4.606, 23.103], [10.35, 8.756, 15.22], [6.695, 0.568, 19.448], [6.573, 8.378, 21.71], [8.953, 0.937, 15.294], [1.323, 2.016, 22.004], [1.245, 7.169, 19.905], [1.323, 8.707, 23.525], [8.322, 0.649, 23.479], [5.438, 9.689, 16.709], [10.051, 0.856, 19.229], [10.072, 9.853, 23.103], [3.075, 3.128, 21.718], [10.074, 3.128, 21.716], [8.321, 8.708, 23.522], [4.828, 3.458, 23.529], [6.117, 9.387, 18.601], [3.123, 9.292, 18.981], [4.864, 7.046, 19.898], [1.536, 1.769, 15.862], [4.821, 0.649, 23.475], [10.074, 8.378, 21.713], [3.074, 8.38, 21.713], [9.99, 2.448, 17.914], [8.324, 7.266, 21.997], [2.977, 7.34, 18.948], [3.89, 0.52, 17.168], [4.823, 7.267, 21.998], [3.075, 4.602, 23.105], [8.513, 9.971, 19.342], [1.325, 5.898, 23.473], [9.725, 7.278, 17.716], [6.45, 5.875, 19.373], [1.356, 1.446, 19.836], [6.073, 4.007, 18.565], [0.194, 0.14, 15.717], [1.904, 7.165, 17.17], [8.325, 3.459, 23.529], [7.372, 8.983, 16.307], [10.071, 5.85, 21.517], [6.932, 1.414, 17.565], [8.324, 2.016, 22.004], [4.883, 1.496, 19.801], [1.323, 3.456, 23.532], [3.066, 0.6, 21.518], [7.062, 3.095, 13.949], [3.074, 5.851, 21.518], [10.07, 0.6, 21.519], [3.137, 0.758, 19.156], [4.824, 8.707, 23.526], [6.571, 0.601, 21.518], [8.041, 3.227, 18.149], [0.3, 4.678, 15.593], [1.321, 0.648, 23.477], [6.576, 5.851, 21.515], [6.577, 3.129, 21.715], [3.072, 9.854, 23.103], [2.88, 2.808, 18.119], [1.583, 4.236, 13.906], [5.818, 4.543, 12.179], [0.718, 4.811, 18.478], [2.271, 10.039, 14.712], [3.471, 2.639, 13.773], [3.442, 6.452, 15.871], [3.48, 1.264, 15.252], [2.818, 4.362, 15.899], [5.501, 0.411, 15.077], [4.796, 8.009, 16.068], [5.091, 2.822, 15.831], [7.161, 1.715, 15.451], [6.883, 6.764, 17.683], [8.934, 4.354, 14.379], [1.948, 7.252, 14.559], [0.14, 10.317, 17.64], [0.147, 6.981, 15.89], [4.066, 5.754, 17.871], [8.063, 3.524, 16.215], [6.747, 6.97, 15.596], [5.129, 3.881, 13.9]]}, "run_times": ["melt and quench of 2 cells with the learned potential PET-MAD, 64 runs (166 atoms): 2,356 to 4,833 s each on 4 vCPUs (AMD EPYC, Intel Xeon).", "r²SCAN relaxation, 128 runs (166 atoms): 92 to 1,070 s each on 16 vCPUs (AMD EPYC, Intel Xeon).", "HSE06 single point, 4 runs (166 atoms): 469 to 972 s each on 16 vCPUs (AMD EPYC, Intel Xeon)."]}